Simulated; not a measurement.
{"formula": "PbCrOsO6", "space_group": "P312", "property": "orbital make-up of the electronic states", "method": {"name": "r²SCAN, with Löwdin's projections of the states", "program": "our DFT code", "known_error": "In our tests on 61 crystals, our DFT code and VASP agreed within 0.05 eV on a centre and 1 point on a share nine times in ten, but another choice of orbitals often changes a share by 10 to 60% of itself, and typically moves a centre by 0.1 eV, or by 0.3 for an early metal's d and 0.7 for a metal's p."}, "notes": ["Our DFT code projects the states on free atoms' orbitals, made orthogonal by Löwdin's method, and our own script averages over energy, so counts and shares are approximate.", "A shell's centre is the mean energy of the middle 80% of its filled states, over all its element's atoms, and its marks are the means around their 10% and 90% points. Its count includes its share of the bonds, so a formally empty shell has one too.", "What a shell has below the lowest energy that is counted, as in the 2s bands of N, O and F, is left out, so its count can be short.", "Energies are from the valence-band top, and states are counted down to −12 eV, or −17 for Pb 6s. A shell may have gaps between its marks, so its centre is a mean and needn't be a level. Weight in a distant band can pull a mark far out, and the centre too.", "The shares of the highest filled and the lowest empty state are means over any states that are degenerate with them. Those within 0.3 eV can differ, since a flatter band nearby can outweigh that state.", "The rest of the states lies in shells that aren't named, such as most elements' outer s, or in no orbital, as between the atoms. Most metals' empty p shells aren't projected on, so their neighbours' counts and shares take in part of that weight.", "These states are calculated without spin–orbit coupling, which would split Os 5d and Pb 6p, and could mix or swap the make-up of the band edges.", "The remaining notes are on the crystal's structure and ground state.", "The ground state's two gaps alone don't show whether spin–orbit coupling has inverted the bands.", "The magnetic orders were compared without spin–orbit coupling, which is strong on Os, and can change which is lowest.", "r²SCAN can choose the wrong magnetic order, or give one to a crystal that really has none."], "caution": "The crystal's structure or ground state is in some doubt; see the notes after the results.", "structure": {"cell": {"a": 5.142, "c": 5.17}, "sites": [["Pb", "1a", 0, 0, 0], ["Cr", "1d", "1/3", "2/3", 0.5], ["Os", "1f", "2/3", "1/3", 0.5], ["O", "6l", 0.3895, 0.0042, 0.7055]], "relaxed_in": "r²SCAN", "starting_structure": "a calculated one from the Alexandria database"}, "values": {"filled_shells": {"Pb 6s": {"electrons_per_atom": 1.8, "centre_eV": -6.19, "lower_mark_eV": -8.6, "upper_mark_eV": -1.5}, "Pb 6p": {"electrons_per_atom": 0.8, "centre_eV": -4.51, "lower_mark_eV": -7.1, "upper_mark_eV": -1.8}, "Cr 3d": {"electrons_per_atom": 4.0, "centre_eV": -2.75, "lower_mark_eV": -6.3, "upper_mark_eV": -0.3}, "Os 5d": {"electrons_per_atom": 5.0, "centre_eV": -5.63, "lower_mark_eV": -7.4, "upper_mark_eV": -0.7}, "O 2p": {"electrons_per_atom": 4.8, "centre_eV": -4.06, "lower_mark_eV": -6.9, "upper_mark_eV": -1.8}}, "shares_within_0.3_eV_of_the_valence_band_top_percent": {"O 2p": 43, "Cr 3d": 26, "Os 5d": 25, "Pb 6p": 2, "Pb 6s": 1, "the rest": 4}, "shares_within_0.3_eV_of_the_conduction_band_bottom_percent": {"O 2p": 41, "Os 5d": 36, "Cr 3d": 13, "Pb 6p": 6, "Pb 6s": 1, "the rest": 3}, "shares_of_the_highest_filled_state_percent": {"O 2p": 42, "Os 5d": 24, "Cr 3d": 22, "Pb 6s": 1, "Pb 6p": 1, "the rest": 9}, "shares_of_the_lowest_empty_state_percent": {"O 2p": 45, "Os 5d": 37, "Cr 3d": 12, "Pb 6p": 3, "the rest": 3}}, "ground_state": {"method": "r²SCAN", "program": "our DFT code", "energy_above_hull_meV_per_atom": 53, "magnetic_order": "antiferromagnetic"}, "notes_on_the_results": {"notes": ["The remaining notes are on the crystal's structure and ground state.", "Without a U, the gap in r²SCAN of a compound with moments on an open d shell can be several times too narrow."]}, "run_times": {"this_property": ["Our DFT code, r²SCAN single point with density of states (18 atoms, 147 k-points, 1,014-point k-mesh for the density of states, spin-polarised): 76 s on 16 vCPUs (Intel Xeon)."]}}